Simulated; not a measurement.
{"formula": "NaBH4", "space_group": "P4_2/nmc", "property": "a first look at the mean thermal expansion and, from orthorhombic up, each axis's", "method": {"name": "quasi-harmonic phonons in a learned potential, starting from the crystal as relaxed in r²SCAN", "program": "the learned potential PET-OMAD", "settings": {"potential": "PET-OMAD"}, "run_in": "PET-OMAD", "in_general": "The potential, not DFT, relaxes the crystal, whose phonons are calculated with it pulled and pushed. Grüneisen's relation gives the expansion, at the volume of 0 K. A potential's phonons can change erratically with strain. Which axis expands most is often wrong. The potential gives the forces and stresses. Our own scripts relax the crystal and take its compliance and force constants by finite differences, phonopy interpolates those, and the scripts sum over the modes.", "caveats": ["In our test PET-OMAD ranked the axes rightly for only 11 of 22 crystals. It leaves out electrons, spins, defects, melting and other changes of phase, and any anharmonicity beyond the modes' shift with strain.", "At room temperature it is cubic, with its BH₄ ions oriented at random. This is the ordered tetragonal form that it takes when cold."]}, "values": {"mean_linear_thermal_expansion_at_300_K_by_a_learned_potential_in_10⁻⁶/K": null, "mean_linear_thermal_expansion_from_300_to_1000_K_by_a_learned_potential_in_10⁻⁶/K": null, "mean_Grüneisen_parameter_at_300_K_by_a_learned_potential": null, "thermal_pressure_coefficient_at_300_K_by_a_learned_potential_in_MPa/K": null, "Reuss_bulk_modulus_at_300_K_by_a_learned_potential_in_GPa": null, "heat_capacity_at_constant_pressure_at_300_K_by_a_learned_potential_in_J/(K·mol_of_atoms)": null, "thermal_expansion_along_a_at_300_K_by_a_learned_potential_in_10⁻⁶/K": null, "thermal_expansion_along_b_at_300_K_by_a_learned_potential_in_10⁻⁶/K": null, "thermal_expansion_along_c_at_300_K_by_a_learned_potential_in_10⁻⁶/K": null}, "structure": {"origin_choice": 2, "cell": {"a": 4.294, "c": 5.802}, "sites": [["Na", "2a", 0.75, 0.25, 0.75], ["B", "2b", 0.75, 0.25, 0.25], ["H", "8g", 0.25, 0.5175, 0.6295]], "relaxed_in": "r²SCAN", "starting_structure": "a calculated one from the Materials Project"}, "notes_on_the_results": {"notes": ["Thermal expansion, quasi-harmonic to first order, in the learned potential PET-OMAD, which learned PBEsol. The potential itself relaxed the crystal, to 8.82 Å³ per atom, and every value here is for that structure, which DFT didn't relax. The expansion isn't settled, since some modes change so steeply with strain that the approximation fails by 300 K, as it does near a soft mode or in a very anharmonic crystal. Taken at face value it gives a mean linear coefficient of 69.0 × 10⁻⁶/K. The numbers that follow may be far off, and aren't counted as results. The phonons are on a dense mesh, with the crystal pulled and pushed a little. The axes are those of its cell in P4_2/nmc, with a = 4.27 and c = 5.79 Å. The values along them are very unsure: the length of our pulls alone can part two equivalent directions by 10 × 10⁻⁶/K, as it did when hcp Zr was treated as orthorhombic. In our test PET-OMAD ranked the axes rightly for only 11 of 22 crystals. It leaves out electrons, spins, defects, melting and other changes of phase, and any anharmonicity beyond the modes' shift with strain.", "At 300 K the mean linear coefficient is 69.0 × 10⁻⁶/K: 36.5 across c and 134 along c. That is for the cell about which the crystal was pulled, since its energy at 0 K has no minimum near enough to be trusted."]}, "run_times": {"this_calculation": ["The learned potential PET-OMAD, relaxation (12 atoms): 12 s on 4 vCPUs (AMD EPYC).", "The learned potential PET-OMAD, relaxation, and quasi-harmonic phonons in supercells (12-atom unit cell): 2.9 min on 4 vCPUs (AMD EPYC).", "Together these used 13 vCPU-minutes."]}}